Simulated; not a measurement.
{"formula": "Ag2CoV2S6", "space_group": "C2/m", "property": "Bader charges", "method": {"name": "r²SCAN, with Bader's analysis of the density", "program": "our DFT code", "known_error": "In our tests on over 100 crystals, our DFT code's and VASP's mean charges of an element differed by 0.01 e in the median, and by about 0.3 e at most, in perchlorates, where our DFT code's match a calculation with all the electrons."}, "notes": ["Sites are numbered by element in the order of the structure's list, and are given only where an element's atoms differ by 0.05 e or more.", "A Bader charge is not an oxidation state: in a salt it's usually smaller, and in an alloy it also counts how the atoms share the space.", "Our own script averages the atoms' charges, and gives any maximum of the density on a bond between two like atoms of a non-metal or metalloid to those atoms.", "The remaining notes are on the crystal's structure and ground state.", "r²SCAN can choose the wrong magnetic order, or give one to a crystal that really has none."], "caution": "The crystal's structure or ground state is in some doubt; see the notes after the results.", "structure": {"cell": {"a": 14.745, "b": 10.121, "c": 5.845, "beta": 102.93}, "sites": [["Ag", "4g", 0, 0.159, 0], ["Ag", "4h", 0, 0.3503, 0.5], ["Co", "4i", 0.2488, 0, 0.274], ["V", "8j", 0.2464, 0.1435, 0.7427], ["S", "4i", 0.1429, 0, 0.518], ["S", "4i", 0.3421, 0, 0.0011], ["S", "8j", 0.1618, 0.3344, 0.5363], ["S", "8j", 0.165, 0.1633, 0.055]], "relaxed_in": "r²SCAN", "starting_structure": "a calculated one from the Alexandria database"}, "values": {"mean_charges_e": {"Ag": 0.39, "Co": 0.8, "V": 1.56, "S": -0.78}, "charges_of_unlike_sites_e": {"S1": -0.83, "S2": -0.77, "S3": -0.78, "S4": -0.77}, "mean_basin_volumes_Å3": {"Ag": 25.5, "Co": 9.2, "V": 9.1, "S": 22.4}}, "ground_state": {"method": "r²SCAN", "program": "our DFT code", "energy_above_hull_meV_per_atom": 45, "magnetic_order": "ferromagnetic", "kind_of_order_is_decided_in_this_method": false}, "notes_on_the_results": {"notes": ["The remaining notes are on the crystal's structure and ground state.", "The crystal's relaxation began in space group C2/m with 11 atoms in the primitive cell, and didn't keep that symmetry.", "The magnetic order is undecided, since an order that lay near or below parallel spins in rougher runs has no final run on this structure.", "Without a U, the gap in r²SCAN of a compound with moments on an open d shell can be several times too narrow."]}, "run_times": {"this_property": ["Our DFT code, r²SCAN single point with Bader charges (44 atoms, 60 k-points, spin-polarised): 4.0 min on 16 vCPUs (Intel Xeon)."]}}